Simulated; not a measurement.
{"material": "amorphous Ge₄₆In₁₆Se₃₈", "nominal_atomic_percent": {"Ge": 46.0, "In": 16.0, "Se": 38.0}, "how_its_cells_were_made": "A learned potential (a NEP) cooled 6 melts of about 100 atoms (starting temperature 1200 K) at 0.7 K/ps, under 0.3 GPa, and another, PET-MAD, annealed them. VASP, in r²SCAN+rVV10 without spin, then relaxed each glass's atoms and volume at 0 K. The melts were cooled under a load, which was chosen to bring six trial glasses near their measured densities. So fast a quench leaves more disorder than a real glass has, and the composition may really crystallise or unmix.", "cell": "Number 6 of 6. One cell's values scatter about the glass's.", "atoms_in_the_cell": {"Ge": 46, "In": 16, "Se": 38}, "structure": {"method": "A learned potential's quench, last relaxed in r²SCAN+rVV10 by our DFT code.", "cubic_cell_side_angstrom": 13.757, "positions_angstrom": {"Ge": [[7.93, 12.08, 7.44], [11.67, 8.88, 11.77], [13.22, 0.42, 2.25], [6.71, 3.68, 2.46], [2.44, 10.47, 6.0], [12.03, 11.89, 2.47], [11.69, 2.81, 4.76], [10.1, 4.13, 3.4], [4.84, 12.82, 13.15], [7.75, 13.25, 1.55], [9.82, 12.01, 0.8], [9.39, 11.31, 5.66], [3.59, 12.2, 7.32], [3.64, 12.55, 1.51], [8.76, 5.33, 5.12], [4.59, 8.92, 11.8], [9.09, 3.0, 1.38], [11.8, 1.96, 0.78], [10.41, 12.95, 4.14], [8.61, 10.89, 12.65], [2.84, 11.47, 9.53], [12.24, 4.15, 6.75], [3.03, 13.05, 11.52], [4.1, 6.45, 1.58], [7.67, 10.47, 9.33], [4.85, 6.73, 12.91], [12.36, 8.67, 6.18], [6.11, 10.76, 12.67], [5.7, 12.76, 2.86], [3.56, 10.14, 1.18], [5.33, 7.35, 5.87], [5.83, 3.06, 4.76], [1.68, 0.25, 1.11], [5.51, 0.6, 4.74], [6.54, 0.88, 13.56], [7.84, 7.54, 5.98], [3.02, 8.4, 2.73], [3.03, 0.78, 6.95], [8.15, 9.52, 4.5], [13.16, 9.92, 4.01], [0.72, 9.4, 7.47], [5.96, 10.79, 4.33], [5.81, 12.37, 6.27], [11.92, 3.78, 9.3], [3.74, 9.12, 9.5], [4.14, 9.17, 4.76]], "In": [[9.03, 3.74, 8.83], [0.52, 1.98, 11.11], [0.42, 5.27, 3.34], [13.34, 10.51, 13.75], [1.97, 4.2, 7.46], [9.78, 0.4, 10.75], [13.6, 12.85, 6.69], [7.4, 6.36, 12.53], [10.34, 7.39, 1.23], [5.45, 5.64, 9.04], [4.5, 4.8, 6.39], [2.61, 2.58, 0.22], [1.08, 6.97, 11.27], [9.39, 8.28, 8.54], [6.34, 0.78, 9.48], [11.62, 5.1, 11.9]], "Se": [[9.18, 8.55, 12.54], [11.01, 0.02, 13.12], [4.73, 2.18, 8.01], [9.67, 11.48, 10.56], [6.21, 6.08, 2.66], [3.15, 1.7, 11.17], [11.28, 10.8, 7.04], [0.46, 10.98, 9.32], [0.23, 5.69, 6.03], [11.81, 7.46, 9.85], [12.54, 7.29, 13.52], [12.15, 1.27, 9.7], [0.99, 1.72, 7.59], [9.31, 5.19, 0.1], [2.06, 7.66, 8.55], [2.76, 4.54, 2.22], [3.13, 0.95, 4.58], [5.39, 2.96, 0.45], [11.6, 6.01, 3.18], [8.64, 0.52, 8.2], [5.63, 8.51, 8.1], [11.25, 0.71, 5.82], [5.88, 9.52, 1.09], [0.07, 2.49, 3.71], [13.71, 3.28, 13.33], [7.97, 6.05, 10.0], [7.63, 1.87, 11.58], [5.89, 12.1, 10.17], [7.88, 3.29, 6.07], [0.68, 8.0, 2.71], [0.87, 13.14, 12.66], [2.51, 9.69, 12.79], [3.79, 5.38, 11.26], [10.34, 5.67, 6.94], [1.22, 11.5, 4.2], [0.58, 4.43, 9.8], [9.42, 9.53, 2.43], [8.73, 0.77, 3.34]]}}, "density": {"method": "The volume that VASP's r²SCAN+rVV10 gave after the learned potential's quench.", "known_error": "It was about 4% under the measured density in 32 chalcogenide glasses and films.", "g_per_cm3": 5.22}, "thermal_conductivity": {"method": "Calculated by the harmonic theory of Allen and Feldman, in r²SCAN+rVV10 without spin, by our plane-wave PAW DFT code. That relaxed the cell's atoms again at its volume, to 0.003 eV/Å, and found its force constants by perturbation theory, at 300 eV and Γ. They were interpolated to 4×4×4 wavevectors. The long-ranged forces of the Born charges are left out in this cell, where the filled and empty levels at that k-point, which may be a defect's, lie within 0.5 eV, and the levels there are smeared by 0.05 eV. A mode's diffusivity sums its couplings to the others by the heat flux, and we gave that sum's delta function a Gaussian's standard deviation of 0.41 meV, which is four spacings of the lower half of the modes. The modes have Bose–Einstein statistics, and the structure is frozen at every temperature. Anharmonicity, the long free paths of sound waves, any electrons' heat and a film's interfaces are left out.", "known_error": "It usually reads low, and it failed its check on changes. For about 35 chalcogenide glasses and films at room temperature, it gave a median of about 0.75 of the measured value, and 0.6 to 1.15 for eight in ten. Most bulk selenides read about 0.7, as did Ge₂Sb₂Te₅, the best-measured film, while one laboratory's films and two Te-rich glasses mostly read high. It followed the changes among bulk Ge–Ga–Se glasses, but among like tellurides it did worse than assuming none. Other temperatures are unchecked, and many such glasses soften or crystallise below 600 K.", "at_300_k_w_per_m_k": 0.232, "along_x_y_and_z_at_300_k_w_per_m_k": [0.247, 0.212, 0.238], "by_temperature_w_per_m_k": {"100 K": 0.202, "150 K": 0.22, "200 K": 0.227, "250 K": 0.23, "300 K": 0.232, "400 K": 0.235, "500 K": 0.236, "600 K": 0.236}}, "run_times": ["r²SCAN+rVV10 relaxation, perturbation theory and Allen–Feldman sums in our DFT code (100 atoms): 786 s on 16 vCPUs (AMD EPYC)."]}